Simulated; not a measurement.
{"formula": "Sc3Rh", "space_group": "Immm", "property": "relaxed structure and formation energy", "method": {"name": "r²SCAN", "program": "dft", "known_error": "On alloys and other crystals with few anions or none in our tests, it missed measured formation enthalpies by 0.05 eV per atom and volumes by 1.5% on average. Its competing phases and elements may have used any of our builds. Put on one zero, their energies agreed within 0.13 meV per atom in nine of ten, but about one magnetic run in fifty ended in another state."}, "notes": ["A learned potential took the relaxation's first steps, and DFT finished it. No distortion of lower symmetry was looked for, except any that an order of spins or orbitals brings, so the crystal may be unstable against one.", "The hull is built from a list of measured and predicted phases of these elements, in the same method. Most of those were relaxed by a learned potential and then loosely by DFT, which in a few left the potential's cell as it was.", "In our tests the cohesive energies of 22 transition metals missed by 0.4 eV per atom on average, and a compound carries its elements' errors in proportion.", "The states at the Fermi level are averaged over about 0.1 eV.", "A label such as Sc1 counts that element's sites, in the structure's order.", "The formation energy is relative to hcp Sc (ferromagnetic in r²SCAN, unlike the real metal; the moments lower that metal by about 40 meV per Sc atom) and fcc Rh."], "structure": {"cell": {"a": 3.388, "b": 4.886, "c": 9.878}, "sites": [["Sc", "2a", 0, 0, 0], ["Sc", "4j", 0.5, 0, 0.2951], ["Rh", "2c", 0.5, 0.5, 0]], "relaxed_in": "r²SCAN", "before_relaxation": {"source": "a calculated one from the Alexandria database", "space_group": "Immm", "cell": {"a": 3.407, "b": 4.861, "c": 9.884}, "sites": [["Sc", "2a", 0, 0, 0], ["Sc", "4j", 0.5, 0, 0.2928], ["Rh", "2c", 0.5, 0.5, 0]]}}, "values": {"formation_energy_eV_per_atom": -0.531, "energy_above_hull_meV_per_atom": 32, "cohesive_energy_eV_per_atom": 4.91, "band_gap_eV": 0.0, "states_at_fermi_level_per_eV_per_atom": 0.85, "unenhanced_sommerfeld_coefficient_mJ_per_K2_per_mol_of_atoms": 1.99, "density_g_per_cm3": 4.83, "volume_Å3_per_atom": 20.44, "magnetic_order": "none", "dimensions_of_bonding": 3, "is_polar": false, "nearest_neighbours_Å": {"Sc–Rh": 2.64}, "neighbours": {"Sc1": "4 Rh at 2.97 Å and 10 Sc (4 at 3.17, 4 at 3.37 and 2 at 3.39 Å)", "Sc2": "2 Rh at 2.64 Å (80° apart) and 10 Sc at 3.10 to 3.39 Å", "Rh": "8 Sc (4 at 2.64 and 4 at 2.97 Å)"}, "shortest_distances_of_other_pairs_Å": {"Rh–Rh": 3.39}, "lowest_mixture_of_other_formulas": [{"formula": "Sc11Rh4", "space_group": "Fm-3m", "share_of_atoms": 0.938, "formation_energy_eV_per_atom": -0.601, "structure_is_by_analogy": true}, {"formula": "Sc", "share_of_atoms": 0.062}], "energy_above_that_mixture_meV_per_atom": 32}, "measured": ["Measured on Sc3Rh (phase not stated): band gap 0 eV (a metal, no gap)."], "notes_on_the_results": {"notes": ["Another structure of this formula, one built by analogy with a form of Y₃Rh, in space group Pnma, lies 23 meV per atom below the crystal. That structure has a formation energy of −0.554 eV per atom and 21.3 Å³ per atom, and is listed with 16 atoms in its primitive cell. On its own mesh of k-points, that structure's gap is zero in r²SCAN.", "No lower state came from starting with parallel or opposed spins."]}, "run_times": {"relaxation_and_ground_state": ["The learned potential PET-MAD, first guess at the structure, which DFT may not use (4 atoms): 10 s on 4 vCPUs (AMD EPYC).", "r²SCAN single point, 10 runs: from 6 s (4 atoms, 432 k-points, light settings) to 19 s (8 atoms, 216 k-points, spin-polarised, light settings) on 4 vCPUs (AMD EPYC), summing to 1.9 min.", "r²SCAN single point (8 atoms, 240 k-points, spin-polarised, light settings): 9 s on 16 vCPUs (AMD EPYC).", "r²SCAN relaxation (4 atoms, 480 k-points, 5 steps): 13 s on 4 vCPUs (AMD EPYC).", "r²SCAN relaxation (4 atoms, 2,560 k-points, 6 steps): 34 s on 16 vCPUs (AMD EPYC).", "r²SCAN single point with band energies (4 atoms, 540 k-points, bands at 408 k-points): 16 s on 4 vCPUs (AMD EPYC).", "Together these used 21 vCPU-minutes."]}}